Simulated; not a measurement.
{"formula": "BaMnPF", "space_group": "P4/nmm", "property": "surface energy and band edges", "of": {"face": "(1 0 1)", "termination": "P, with MnF at 0.54 Å beneath it as cut"}, "method": {"name": "r²SCAN on a slab, with HSE06 for the band edges that are marked so", "program": "dft", "known_error": "Magnets with a gap are untested, and on ten faces of other crystals ionisation energies were on average 0.8 eV too low in r²SCAN and 0.4 eV off in HSE06, and up to 1.7 and 1.1 too low."}, "notes": ["The slab was started in the crystal's magnetic order, and no other was tried at the face.", "The band edges are the crystal's own, and leave out the face's states in the gap.", "The moments are sizes, for each element's outermost atoms, however deep those lie. Each is within a sphere whose radius is about 0.4 of its atom's shortest bond, so a change in that bond at the face changes the value by that alone.", "The cut breaks 9.2 Ba–P (3.47 Å), 4.6 Ba–F (2.62 Å) and 4.6 Mn–P (2.48 Å) bonds per nm², besides 4.6 Mn–Mn (2.95 Å) contacts, for the two new faces together.", "The slab's atoms weren't shaken in DFT, so any distortion that orders the orbitals at the face may have been missed. In our tests with a U on six faces whose ions have a choice of orbitals, shaking lowered two surface energies, by 12 and 23%.", "The slab is bare and stoichiometric. A learned potential (PET-OMat) chose its cut and starting positions, from which r²SCAN relaxed it, with its middle held. A reconstruction may have been missed.", "The remaining notes are on the crystal's structure and ground state.", "r²SCAN can choose the wrong magnetic order, or give one to a crystal that really has none."], "caution": "Some of these results are doubtful; see the notes after them.", "values": {"surface_energy_J_per_m2": 0.8, "ionisation_energy_eV": 4.09, "electron_affinity_eV": 2.86, "ionisation_energy_hse06_eV": 4.6, "electron_affinity_hse06_eV": 2.68, "gap_at_face_eV": 1.07, "filled_surface_states_above_valence_top_eV": 0.15, "tensile_surface_stress_averaged_over_directions_N_per_m": 0.4, "outer_atoms_move_out_from_slab_middle_A": {"P": -0.18}, "moment_within_spheres_of_topmost_atoms_μB": {"Mn": 3.83}, "their_moment_within_spheres_in_the_crystal_μB": {"Mn": 3.85}}, "structure": {"origin_choice": 2, "cell": {"a": 4.166, "c": 9.523}, "sites": [["Ba", "2c", 0.25, 0.25, 0.3329], ["Mn", "2a", 0.75, 0.25, 0], ["P", "2c", 0.25, 0.25, 0.8593], ["F", "2b", 0.75, 0.25, 0.5]], "relaxed_in": "r²SCAN", "starting_structure": "a measured one from the Crystallography Open Database", "slab": {"atoms": 40, "thickness_A": 19.1, "surface_cell": {"a": 4.17, "b": 10.39, "gamma": 90.0}}}, "ground_state": {"method": "r²SCAN", "program": "dft", "energy_above_hull_meV_per_atom": 0, "magnetic_order": "antiferromagnetic"}, "notes_on_the_results": {"notes": ["Those differ slightly, which adds to the error of any difference between the runs, and can by itself fail a check.", "The remaining notes are on the crystal's structure and ground state.", "Without a U, the gap in r²SCAN of a compound with moments on an open d shell can be several times too narrow."]}, "run_times": {"this_property": ["The learned potential PET-OMat, first guess at the structure, which DFT may not use (8 atoms): 11 s on 4 vCPUs (Intel Xeon).", "The learned potential PET-OMat, screening and relaxations of candidate slabs, 3 runs (at most 96 atoms): from 29 s (1 face) to 2.3 min (12 faces) on 16 vCPUs, summing to 3.5 min.", "r²SCAN relaxation in a fixed cell, 4 runs (8 k-points, spin-polarised, cell with vacuum): from 25 s (24 atoms, 6 steps) to 2.5 min (32 atoms, 6 steps) on 16 vCPUs, summing to 5.2 min.", "r²SCAN single point, 5 runs (spin-polarised): from 14 s (24 atoms, 10 k-points, cell with vacuum) to 2.5 min (48 atoms, 10 k-points, cell with vacuum) on 16 vCPUs, summing to 4.5 min.", "r²SCAN single point, 5 runs (spin-polarised): from 23 s (8 atoms, 80 k-points) to 85 s (24 atoms, 6 k-points, cell with vacuum) on 4 vCPUs (Intel Xeon), summing to 3.4 min.", "r²SCAN single point with band energies, 2 runs (10 k-points, bands at 21 k-points, spin-polarised, cell with vacuum): 64 s (40 atoms) and 87 s (48 atoms) on 16 vCPUs (AMD EPYC).", "r²SCAN single point with band energies (8 atoms, 75 k-points, bands at 1 k-point, spin-polarised): 12 s on 4 vCPUs (Intel Xeon).", "HSE06 single point with band energies (8 atoms, 75 k-points, bands at 2 k-points, spin-polarised): 47 s on 16 vCPUs (Intel Xeon).", "HSE06 single point, 2 runs (spin-polarised, cell with vacuum): 57 s (24 atoms, 6 k-points) and 72 s (32 atoms, 3 k-points) on 16 vCPUs (AMD EPYC).", "r²SCAN single point, 4 runs (spin-polarised, cell with vacuum): from 4.8 min (32 atoms, 100 k-points) to 36 min (48 atoms, 100 k-points) on 16 vCPUs, summing to 67 min.", "r²SCAN relaxation in a fixed cell, 3 runs (spin-polarised, cell with vacuum): from 6.4 min (32 atoms, 49 k-points, 2 steps) to 28 min (48 atoms, 49 k-points, 5 steps) on 16 vCPUs, summing to 41 min.", "r²SCAN single point with band energies (48 atoms, 100 k-points, bands at 24 k-points, spin-polarised, cell with vacuum): 44 min on 16 vCPUs (AMD EPYC).", "Together these used 46 vCPU-hours.", "These runs were for 3 cuts of its faces together."]}}